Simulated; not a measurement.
{"material": "amorphous Zr₀.₈P₀.₂O₁.₂₈N₀.₅₅ on GaN", "family": "amorphous insulators on GaN and silicon carbide", "design": {"channel": "GaN", "host": "Zr", "guest": "P", "share": 0.2, "nitrogen": 0.3}, "what": "one cell of amorphous Zr₀.₈P₀.₂O₁.₂₈N₀.₅₅", "formula": "Zr28N19O45P7", "method": "Quenched from the melt with the learned potential PET-MAD, which also gave the vibrations, and relaxed with its cell in r²SCAN (our DFT code). The gap with vibrations is from one snapshot, so its difference from the gap at rest is noisy. A gap is at Γ. It passes over one filled level for every 20 anions, and up to as many empty ones that are spread over fewer than ten atoms. The optical permittivity is from r²SCAN in VASP.", "check_against_measurements": {"summary": "Barriers for holes were compared with 18 photoemission values from three groups, mostly of simple oxides on GaN. A change of insulator within one group's values was 0.63 eV off, against 1.03 eV for predicting no change, but among the metal oxides alone it was hardly better than predicting no change. Barriers for electrons failed the same check (1.6 eV off, no better than no change), and oxynitrides, the interface's own dipole and the other properties are unchecked.", "properties": {"barrier for holes": {"bar": "missed, with an error in a change of 0.63 eV, where 0.5 was allowed and predicting no change gives 1.03", "least_change_taken_as_resolved": "0.65 eV"}}, "failed": {"barrier for electrons": "an error in a change of 1.63 eV, against a bar of 0.50 and 1.60 for predicting no change"}}, "known_limit": "Against 12 measured cases on GaN and SiC, ten of this method's conduction edges were within about 0.8 eV, as often high as low. MgO's was about 3 eV too low, and that of an oxide of Al and Ti 1.5 eV too high. So a change in the barrier for electrons between insulators was no better than predicting none.", "caveats": ["By our own rule, a cell is partly crystallised if its cations' strongest Bragg peak is over half a perfect crystal's. Glassy ones have 0.15 to 0.4 of it, and some lie between.", "The hybrid's gaps of these glasses can miss those of real films by about 2 eV either way. Silica's is 9.9 eV against a measured 8.9 (Afanas'ev and Stesmans, 2000), and MgO's barriers on GaN are 2.3 eV for holes and 0.1 for electrons, against a measured 1.2 and 2.8 (Supardan and colleagues, 2019)."], "quench_ps": 13.8, "partly_crystallised": false, "density_g_cm3": 4.788, "optical_permittivity_zz": 4.679, "gap_ev": {"r2scan": 3.305, "hse06": 4.182, "dielectric_dependent_pbe0": 4.637, "dielectric_dependent_pbe0_with_vibrations": 4.373}, "cations": {"P": {"anions_around": 4.0, "median_bond_angstrom": 1.603}, "Zr": {"anions_around": 6.179, "median_bond_angstrom": 2.14}}, "largest_force_left_ev_angstrom": 0.048, "structure_from_learned_potential": {"lattice_angstrom": [[10.945, 0.0, 0.0], [0.0, 10.945, 0.0], [0.0, 0.0, 10.945]], "sites_fractional": [["O", 0.5015, 0.9283, 0.4983], ["Zr", 0.0487, 0.2476, 0.8078], ["Zr", 0.4528, 0.3003, 0.7829], ["Zr", 0.6648, 0.2902, 0.4278], ["O", 0.1003, 0.1925, 0.2899], ["N", 0.204, 0.6406, 0.9038], ["O", 0.297, 0.1483, 0.0533], ["Zr", 0.1939, 0.0243, 0.9593], ["P", 0.8726, 0.4059, 0.6349], ["Zr", 0.6402, 0.9818, 0.3873], ["O", 0.0441, 0.8787, 0.592], ["N", 0.9722, 0.412, 0.3226], ["Zr", 0.8018, 0.5267, 0.2226], ["Zr", 0.1627, 0.0179, 0.6428], ["O", 0.7075, 0.3723, 0.2652], ["O", 0.8658, 0.9424, 0.8807], ["O", 0.2669, 0.7402, 0.4388], ["O", 0.3535, 0.7578, 0.1739], ["Zr", 0.54, 0.4971, 0.9838], ["N", 0.0538, 0.6757, 0.7302], ["Zr", 0.186, 0.5147, 0.7378], ["P", 0.7402, 0.2987, 0.8453], ["O", 0.8203, 0.5282, 0.5928], ["O", 0.1362, 0.3947, 0.8625], ["N", 0.5109, 0.2223, 0.1268], ["O", 0.0411, 0.877, 0.3034], ["O", 0.9925, 0.1262, 0.66], ["Zr", 0.6591, 0.5706, 0.6868], ["O", 0.3269, 0.9328, 0.6465], ["Zr", 0.5334, 0.7371, 0.1411], ["N", 0.1374, 0.6854, 0.1913], ["O", 0.3986, 0.367, 0.9435], ["Zr", 0.7255, 0.8477, 0.8196], ["O", 0.5182, 0.6942, 0.3306], ["O", 0.8525, 0.2094, 0.8513], ["N", 0.5711, 0.6726, 0.5553], ["N", 0.1636, 0.8683, 0.8368], ["Zr", 0.362, 0.7821, 0.8527], ["O", 0.063, 0.9529, 0.0673], ["O", 0.6567, 0.5917, 0.1172], ["N", 0.1831, 0.4352, 0.1677], ["O", 0.9049, 0.4538, 0.0893], ["Zr", 0.4017, 0.7698, 0.5587], ["O", 0.6319, 0.1251, 0.53], ["O", 0.1917, 0.1255, 0.7923], ["N", 0.8302, 0.9161, 0.1553], ["P", 0.2226, 0.1429, 0.3487], ["O", 0.8009, 0.4112, 0.7688], ["O", 0.5442, 0.4679, 0.7836], ["P", 0.9821, 0.7537, 0.6308], ["O", 0.5165, 0.3696, 0.4858], ["N", 0.1845, 0.4232, 0.4623], ["Zr", 0.8972, 0.8299, 0.4051], ["N", 0.8264, 0.2947, 0.5476], ["O", 0.4258, 0.4887, 0.1385], ["N", 0.4497, 0.6648, 0.9742], ["O", 0.8312, 0.0015, 0.4672], ["N", 0.0155, 0.3921, 0.6548], ["N", 0.6906, 0.0655, 0.032], ["Zr", 0.1151, 0.5312, 0.3217], ["N", 0.5761, 0.9275, 0.1964], ["N", 0.3332, 0.235, 0.3249], ["O", 0.6523, 0.2445, 0.7492], ["O", 0.6923, 0.9946, 0.7093], ["O", 0.0527, 0.176, 0.9812], ["Zr", 0.6937, 0.239, 0.1333], ["Zr", 0.8088, 0.1032, 0.6183], ["Zr", 0.2257, 0.8266, 0.2887], ["Zr", 0.4799, 0.0713, 0.0292], ["N", 0.6837, 0.3478, 0.9652], ["P", 0.0995, 0.7384, 0.8612], ["Zr", 0.2734, 0.5995, 0.084], ["N", 0.7116, 0.8028, 0.4006], ["Zr", 0.3498, 0.31, 0.1405], ["O", 0.4106, 0.1855, 0.6324], ["Zr", 0.5061, 0.0286, 0.6676], ["O", 0.9914, 0.7339, 0.9531], ["P", 0.6942, 0.9374, 0.106], ["O", 0.4747, 0.1167, 0.8486], ["O", 0.5175, 0.8553, 0.7686], ["Zr", 0.3416, 0.3117, 0.5033], ["N", 0.1884, 0.15, 0.4955], ["O", 0.8796, 0.1969, 0.143], ["O", 0.6756, 0.1478, 0.307], ["O", 0.6574, 0.8337, 0.0069], ["O", 0.8504, 0.7892, 0.6642], ["O", 0.7025, 0.5673, 0.3884], ["Zr", 0.0179, 0.3279, 0.1496], ["O", 0.702, 0.6648, 0.8255], ["O", 0.2547, 0.0127, 0.3045], ["O", 0.3295, 0.6714, 0.695], ["Zr", 0.0433, 0.3008, 0.467], ["Zr", 0.9005, 0.0551, 0.0219], ["P", 0.6293, 0.6825, 0.4188], ["O", 0.9813, 0.6882, 0.5048], ["O", 0.3558, 0.9272, 0.9815], ["O", 0.3188, 0.3966, 0.6841], ["O", 0.8943, 0.6841, 0.2643], ["Zr", 0.9842, 0.7894, 0.1333]]}, "structure_after_r2scan": {"lattice_angstrom": [[11.056, 0.044, -0.141], [0.044, 10.885, -0.073], [-0.141, -0.073, 10.829]], "sites_fractional": [["O", 0.4986, 0.9277, 0.4974], ["Zr", 0.0491, 0.2468, 0.8139], ["Zr", 0.4565, 0.2961, 0.7875], ["Zr", 0.6611, 0.2896, 0.4325], ["O", 0.0996, 0.194, 0.2918], ["N", 0.2079, 0.6428, 0.8903], ["O", 0.2996, 0.1464, 0.0585], ["Zr", 0.1945, 0.0226, 0.9628], ["P", 0.8694, 0.4058, 0.6372], ["Zr", 0.6334, 0.9843, 0.3891], ["O", 0.0429, 0.8814, 0.581], ["N", 0.9796, 0.4201, 0.3255], ["Zr", 0.8024, 0.5262, 0.2254], ["Zr", 0.1623, 0.0118, 0.6479], ["O", 0.7137, 0.3698, 0.2729], ["O", 0.8639, 0.9429, 0.8907], ["O", 0.2586, 0.7272, 0.424], ["O", 0.3495, 0.7533, 0.1676], ["Zr", 0.5382, 0.4946, 0.9866], ["N", 0.0592, 0.6766, 0.711], ["Zr", 0.1791, 0.5066, 0.7272], ["P", 0.7416, 0.2983, 0.8478], ["O", 0.8156, 0.5272, 0.5936], ["O", 0.1379, 0.3947, 0.8638], ["N", 0.5136, 0.223, 0.1304], ["O", 0.0444, 0.8724, 0.2933], ["O", 0.9927, 0.1231, 0.665], ["Zr", 0.654, 0.5642, 0.6857], ["O", 0.3288, 0.9286, 0.6445], ["Zr", 0.5306, 0.736, 0.1412], ["N", 0.1339, 0.6824, 0.1787], ["O", 0.3985, 0.3645, 0.9471], ["Zr", 0.7268, 0.8453, 0.8212], ["O", 0.5101, 0.7011, 0.3372], ["O", 0.855, 0.2116, 0.8573], ["N", 0.5745, 0.6785, 0.5578], ["N", 0.1624, 0.8723, 0.8258], ["Zr", 0.3641, 0.7817, 0.844], ["O", 0.0655, 0.947, 0.0665], ["O", 0.6514, 0.5885, 0.1215], ["N", 0.1852, 0.4368, 0.1732], ["O", 0.9038, 0.4547, 0.0894], ["Zr", 0.4004, 0.7647, 0.5424], ["O", 0.6299, 0.1259, 0.5326], ["O", 0.1926, 0.1248, 0.798], ["N", 0.8328, 0.9204, 0.1718], ["P", 0.2208, 0.1448, 0.3547], ["O", 0.7987, 0.4114, 0.7715], ["O", 0.5431, 0.465, 0.7875], ["P", 0.9774, 0.7583, 0.6187], ["O", 0.5167, 0.375, 0.4955], ["N", 0.1838, 0.431, 0.4781], ["Zr", 0.8912, 0.8456, 0.3811], ["N", 0.8253, 0.2924, 0.549], ["O", 0.4223, 0.4906, 0.1404], ["N", 0.4503, 0.664, 0.9703], ["O", 0.8276, 0.0076, 0.4643], ["N", 0.011, 0.3926, 0.6599], ["N", 0.6925, 0.0627, 0.0361], ["Zr", 0.1227, 0.5373, 0.3268], ["N", 0.5753, 0.9279, 0.1922], ["N", 0.3302, 0.2363, 0.3291], ["O", 0.6562, 0.2401, 0.7494], ["O", 0.6938, 0.9901, 0.7067], ["O", 0.0543, 0.1746, 0.9882], ["Zr", 0.696, 0.2386, 0.1363], ["Zr", 0.8091, 0.1014, 0.6223], ["Zr", 0.2224, 0.8273, 0.2789], ["Zr", 0.4813, 0.0677, 0.034], ["N", 0.6827, 0.3467, 0.9676], ["P", 0.1025, 0.7392, 0.8455], ["Zr", 0.2715, 0.5966, 0.0751], ["N", 0.7091, 0.807, 0.3985], ["Zr", 0.3534, 0.3092, 0.1455], ["O", 0.4149, 0.1837, 0.6336], ["Zr", 0.5079, 0.024, 0.67], ["O", 0.9957, 0.7327, 0.9354], ["P", 0.6982, 0.9352, 0.1108], ["O", 0.4784, 0.1151, 0.8527], ["O", 0.5232, 0.8592, 0.7791], ["Zr", 0.3436, 0.3139, 0.5099], ["N", 0.1879, 0.1561, 0.5021], ["O", 0.8815, 0.201, 0.1488], ["O", 0.6726, 0.1473, 0.3087], ["O", 0.6707, 0.8254, 0.0143], ["O", 0.8561, 0.797, 0.6714], ["O", 0.6985, 0.5723, 0.3852], ["Zr", 0.0202, 0.3319, 0.1519], ["O", 0.7045, 0.6623, 0.8219], ["O", 0.2523, 0.0124, 0.3131], ["O", 0.3401, 0.6727, 0.6828], ["Zr", 0.0454, 0.3056, 0.4715], ["Zr", 0.9042, 0.0557, 0.0314], ["P", 0.6284, 0.6881, 0.4202], ["O", 0.9626, 0.6972, 0.4897], ["O", 0.3553, 0.9258, 0.9799], ["O", 0.3181, 0.3911, 0.692], ["O", 0.8889, 0.6868, 0.2487], ["Zr", 0.9839, 0.7802, 0.119]]}, "run_times": ["r²SCAN and HSE06 on the channel's crystal in our DFT code (4 atoms): 11 s on 16 vCPUs (Intel Xeon).", "melt, quench and vibrations of the glass with PET-MAD, 6 runs (99 atoms): 2,165 to 2,662 s each on 4 vCPUs (AMD EPYC).", "r²SCAN relaxation of the glass in our DFT code, 6 runs (99 atoms): 220 to 356 s each on 16 vCPUs (AMD EPYC, Intel Xeon).", "levels of the glass in our DFT code, once with HSE06 and twice with dielectric-dependent PBE0, 6 runs (99 atoms): 298 to 608 s each on 16 vCPUs (Intel Xeon).", "melt and quench of the insulator on the channel with PET-MAD, 10 runs (289 atoms): 1,071 to 1,957 s each on 16 vCPUs (AMD EPYC).", "r²SCAN relaxation of the stack in our DFT code, 10 runs (379 atoms): 450 to 941 s each on 16 vCPUs (Intel Xeon)."]}